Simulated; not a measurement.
{"formula": "LiVI4", "space_group": "P-1", "property": "relaxed structure and formation energy", "method": {"name": "r²SCAN+U+rVV10 (U = 1 eV on V)", "program": "our DFT code", "known_error": "On oxides and halides with a U in our tests, it missed measured formation enthalpies by 0.03 eV per atom and volumes by 2% on average. Its competing phases and elements may have used any of our builds. Put on one zero, their energies agreed within 0.13 meV per atom in nine of ten, but about one magnetic run in fifty ended in another state."}, "notes": ["A learned potential took the relaxation's first steps, and DFT finished it. No distortion of lower symmetry was looked for, except any that an order of spins or orbitals brings, so the crystal may be unstable against one.", "The values with spin–orbit coupling rest on a further run, with no atom moved and the spins started along c. All the others leave it out. In our tests on six compounds, our DFT code and VASP differed by 0.01 eV per atom on average in the coupling's effect on the formation energy.", "The hull is built from a list of measured and predicted phases of these elements, in the same method. Most of those were relaxed by a learned potential and then loosely by DFT, which in a few left the potential's cell as it was.", "The energies of the metals with a U, and of O₂, F₂ and Cl₂, each have a shift that is fitted to measured formation enthalpies.", "A label such as I1 counts that element's sites, in the structure's order.", "The formation energy is relative to bcc Li, V's fitted energy and solid I₂.", "Our list of phases has no other structure of this formula, so none was compared.", "In our tests on five chlorides and bromides, the gap in r²SCAN with a U was up to 1.5 eV too narrow.", "With spin–orbit coupling a gap in r²SCAN+U+rVV10 is usually too narrow, so it needn't be nearer the real one than the gap without.", "r²SCAN+U+rVV10 can choose the wrong magnetic order, or give one to a crystal that really has none.", "With a U, an order of the d orbitals can distort a crystal far more than it really does."], "caution": "Some of these results are doubtful; see the notes after them.", "structure": {"cell": {"a": 4.059, "b": 6.681, "c": 7.088, "alpha": 89.21, "beta": 89.88, "gamma": 89.1}, "sites": [["Li", "1a", 0, 0, 0], ["V", "1f", 0.5, 0, 0.5], ["I", "2i", 0.0008, 0.2388, 0.6546], ["I", "2i", 0.4902, 0.2429, 0.183]], "relaxed_in": "r²SCAN+U+rVV10 (U = 1 eV on V)", "before_relaxation": {"source": "a calculated one from the Alexandria database", "space_group": "P2/m", "cell": {"a": 7.182, "b": 4.077, "c": 7.244, "beta": 90.69}, "sites": [["Li", "1a", 0, 0, 0], ["V", "1e", 0.5, 0.5, 0], ["I", "2m", 0.3501, 0, 0.22], ["I", "2n", 0.1866, 0.5, 0.7789]]}}, "values": {"formation_energy_eV_per_atom": -0.836, "energy_above_hull_meV_per_atom": 9, "band_gap_eV": 0.65, "gap_is_direct": false, "least_direct_gap_eV": 0.89, "density_g_per_cm3": 4.89, "volume_Å3_per_atom": 32.03, "magnetic_order": "ferromagnetic", "kind_of_order_is_decided_in_this_method": false, "net_moment_μB_per_formula_unit": 2.0, "formation_energy_with_spin_orbit_eV_per_atom": -0.821, "band_gap_with_spin_orbit_eV": 0.37, "dimensions_of_bonding": 2, "is_polar": false, "nearest_neighbours_Å": {"V–I": 2.75, "Li–I": 2.9}, "neighbours": {"Li": "6 I (2 at 2.90, 2 at 2.91 and 2 at 2.92 Å) [LiI₆ octahedron, angles 86 to 94°]", "V": "6 I (2 at 2.75, 2 at 2.79 and 2 at 2.84 Å) [VI₆ octahedron]", "I1": "2 V at 2.79 and 2.84 Å and 1 Li at 2.90 Å", "I2": "1 V at 2.75 Å and 2 Li at 2.91 and 2.92 Å"}, "lowest_mixture_of_other_formulas": [{"formula": "VI3", "space_group": "P-1", "share_of_atoms": 0.667, "formation_energy_eV_per_atom": -0.585, "structure_is_by_analogy": true}, {"formula": "LiI", "space_group": "Fm-3m", "share_of_atoms": 0.333, "formation_energy_eV_per_atom": -1.365, "structure_is_from": "the Materials Project"}], "energy_above_that_mixture_meV_per_atom": 9}, "notes_on_the_results": {"notes": ["The crystal's relaxation began in space group P2/m with 6 atoms in the primitive cell, and didn't keep that symmetry.", "Through its 6 I, Li shares edges with 2 Li and 4 V. Through its 6 I, V shares edges with 4 Li and 2 V.", "The strongest bonds, judged by their lengths, form layers, and the shortest contact between those is I–I at 4.09 Å.", "The magnetic order is undecided, since the lowest states are too close to rank with confidence.", "The gap depends on the order: in r²SCAN+U+rVV10 and on the same k-points, another state, with opposed spins and no net moment, has a gap that is 0.07 eV wider.", "Occupations of the d shells' natural orbitals, out of 1 for each spin, with U = 1 eV on V: V, majority 0.99 × 2, 0.46, 0.29, 0.18 and minority 0.25, 0.22, 0.08, 0.05, 0.04.", "The electrons with a U may settle in several states, and this is the lowest that a search found in this cell. The orbitals with a U have less symmetry than the starting structure, and the atoms were free to follow.", "The band gap is indirect, from the zone-boundary point k = (0, 0, 0.5) to a point near k = (0.33, 0.38, 0.28). Both edges of the gap belong to the majority spin. The least direct gap within one spin lies at the zone-boundary point k = (0, 0, 0.5). Here k is in the reciprocal axes of the conventional cell."]}, "run_times": {"relaxation_and_ground_state": ["The learned potential PET-OMat, first guess at the structure, which DFT may not use (6 atoms): 6 s on 4 vCPUs (AMD EPYC).", "Our DFT code, r²SCAN+U+rVV10 single point, 13 runs (6 atoms): from 8 s (60 k-points, light settings) to 45 s (48 k-points, spin-polarised) on 4 vCPUs (Intel Xeon), summing to 4.4 min.", "Our DFT code, r²SCAN+U+rVV10 single point, 12 runs (spin-polarised): from 8 s (12 atoms, 32 k-points, light settings) to 34 s (6 atoms, 256 k-points) on 16 vCPUs (Intel Xeon), summing to 3.1 min.", "Our DFT code, r²SCAN+U+rVV10 search for the lowest filling of the orbitals, 3 runs (6 atoms, 12 k-points, spin-polarised, light settings): 20 s to 2.9 min each on 4 vCPUs (Intel Xeon), summing to 5.2 min.", "Our DFT code, r²SCAN+U+rVV10 relaxation, 6 runs (spin-polarised): from 11 s (6 atoms, 90 k-points, 2 steps) to 39 s (6 atoms, 216 k-points, 2 steps) on 16 vCPUs (Intel Xeon), summing to 2.5 min.", "Our DFT code, r²SCAN+U+rVV10 single point with band energies, 3 runs (6 atoms, 216 k-points, spin-polarised): from 24 s (bands at 15 k-points) to 39 s (bands at 317 k-points) on 16 vCPUs (Intel Xeon), summing to 1.7 min.", "Our DFT code, r²SCAN+U+rVV10 single point with band energies (6 atoms, 60 k-points, bands at 18 k-points, spin-polarised): 32 s on 4 vCPUs (Intel Xeon).", "Our DFT code, r²SCAN+U+rVV10+SOC single point with band energies, 2 runs (6 atoms, 60 k-points): 32 s (with a search for the band edges over many further k-points) and 38 s (bands at 18 k-points) on 16 vCPUs (Intel Xeon).", "Together these used 2.9 vCPU-hours."]}}